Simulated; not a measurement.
{"series": "O replaced by 2 Cl, on bare tetragonal SrTiO₃(001), TiO₂-ended", "what_changes": "the coverage", "about": "These values are gathered from the members' own records, and the series may have further members that aren't given here. A pair of members is compared in the methods that have both. The methods disagree on it if two put it in opposite orders, each by more than any stated margin, and it's otherwise too close to tell if one is within that margin. Signs are counted likewise. A percentage is null where the mean size is within the margin. Agreement between methods doesn't show that they're right.", "quantities": [{"quantity": "the mean energy of O(surface) + 2 HCl(g) → 2 Cl(surface) + H₂O(g), in eV", "methods_and_checks": ["r²SCAN+rVV10, on the lowest structures that a search on learned potentials and DFT's relaxations found. A mean or a change counts from the starting surface. RPBE, rev-vdW-DF2 and HSE06 are single points on the r²SCAN+rVV10 structures and lattice, and of those only rev-vdW-DF2 has dispersion. The cell keeps the untreated lattice, so a modified layer can be strained. Energies have no zero-point, thermal or spin–orbit terms, and none is a barrier. These values haven't been checked against measurements."], "members": [{"member": "0.8 per nm², or 1/4 for each (1×1) cell of the unreconstructed face (a tetragonal cell, with twice the cubic one's area)", "note": "The added atoms lie on the surface, and break none of its back bonds.", "r²SCAN+rVV10": -2.1, "RPBE": -1.53, "rev-vdW-DF2": -1.89, "HSE06": -1.94}, {"member": "2.5 per nm², or 3/4 for each (1×1) cell of the unreconstructed face (a tetragonal cell, with twice the cubic one's area)", "note": "The added atoms lie on the surface, and break none of its back bonds.", "r²SCAN+rVV10": -1.91, "RPBE": -1.27, "rev-vdW-DF2": -1.71, "HSE06": -1.7}, {"member": "5.0 per nm², or 3/2 for each (1×1) cell of the unreconstructed face (a tetragonal cell, with twice the cubic one's area)", "note": "Back bonds broken in the cell, besides those of the atoms that were exchanged: 7. Added atoms that lie beneath a neighbour: 3. Atoms other than H, N, O, S and halogens that lie over 1.2 Å from the starting places that they best match: 2 Sr (up to 4.2 Å; 2 lifted by over 1.5 Å, and at most 4.2) and 2 Ti (up to 3.1 Å; 2 lifted by over 1.5 Å, and at most 1.5). New bonds among the surface's own atoms: 2 Ti–O.", "r²SCAN+rVV10": -1.55, "RPBE": -1.06, "rev-vdW-DF2": -1.38, "HSE06": -1.42}, {"member": "7.4 per nm², or 9/4 for each (1×1) cell of the unreconstructed face (a tetragonal cell, with twice the cubic one's area)", "note": "Back bonds broken in the cell, besides those of the atoms that were exchanged: 20. Added atoms that lie beneath a neighbour: 8. Atoms other than H, N, O, S and halogens that lie over 1.2 Å from the starting places that they best match: 3 Sr (up to 5.4 Å; 3 lifted by over 1.5 Å, and at most 5.4) and 4 Ti (up to 5.2 Å; 4 lifted by over 1.5 Å, and at most 4.8). New bonds among the surface's own atoms: 3 Sr–O and 3 Ti–O.", "r²SCAN+rVV10": -1.18, "RPBE": -1.02, "rev-vdW-DF2": -1.09, "HSE06": -1.15}], "agreement": {"margin": 0.03, "all methods": {"on_each_member's_sign": {"agree": 4, "disagree": 0}, "on_each_pair's_order": {"agree": 6, "disagree": 0}}, "RPBE against r²SCAN+rVV10": {"on_each_member's_sign": {"agree": 4, "disagree": 0}, "on_each_pair's_order": {"agree": 6, "disagree": 0}, "mean_difference": 0.465, "mean_absolute_difference_as_percent_of_the_mean_size": 27.6, "mean_absolute_difference_in_changes_between_members_as_percent_of_their_mean_size": 48.7}, "rev-vdW-DF2 against r²SCAN+rVV10": {"on_each_member's_sign": {"agree": 4, "disagree": 0}, "on_each_pair's_order": {"agree": 6, "disagree": 0}, "mean_difference": 0.168, "mean_absolute_difference_as_percent_of_the_mean_size": 9.9, "mean_absolute_difference_in_changes_between_members_as_percent_of_their_mean_size": 12.5}, "HSE06 against r²SCAN+rVV10": {"on_each_member's_sign": {"agree": 4, "disagree": 0}, "on_each_pair's_order": {"agree": 6, "disagree": 0}, "mean_difference": 0.133, "mean_absolute_difference_as_percent_of_the_mean_size": 7.9, "mean_absolute_difference_in_changes_between_members_as_percent_of_their_mean_size": 18.3}}}, {"quantity": "the rise of the vacuum level over the slab's inside, in eV", "methods_and_checks": [{"for": ["0.8 per nm², or 1/4 for each (1×1) cell of the unreconstructed face (a tetragonal cell, with twice the cubic one's area)", "2.5 per nm², or 3/4 for each (1×1) cell of the unreconstructed face (a tetragonal cell, with twice the cubic one's area)"], "about": "r²SCAN+rVV10, on the lowest structures that a search on learned potentials and DFT's relaxations found. A mean or a change counts from the starting surface. RPBE, rev-vdW-DF2 and HSE06 are single points on the r²SCAN+rVV10 structures and lattice, and of those only rev-vdW-DF2 has dispersion. The cell keeps the untreated lattice, so a modified layer can be strained. Energies have no zero-point, thermal or spin–orbit terms, and none is a barrier. These values haven't been checked against measurements."}, {"for": ["5.0 per nm², or 3/2 for each (1×1) cell of the unreconstructed face (a tetragonal cell, with twice the cubic one's area)", "7.4 per nm², or 9/4 for each (1×1) cell of the unreconstructed face (a tetragonal cell, with twice the cubic one's area)"], "about": "r²SCAN+rVV10, on the lowest structures that a search on learned potentials and DFT's relaxations found. A mean or a change counts from the starting surface. RPBE, rev-vdW-DF2 and HSE06 are single points on the r²SCAN+rVV10 structures and lattice, and of those only rev-vdW-DF2 has dispersion. The cell keeps the untreated lattice, so a modified layer can be strained. Energies have no zero-point, thermal or spin–orbit terms, and none is a barrier. These values haven't been checked against measurements. A rebuilt layer's shift of levels depends on the structure that its search ended in, which all the methods share. In 76 such layers a second search moved it by a mean 22% (0.24 eV) in r²SCAN+rVV10, and by up to 2 eV, with a change of sign. It moved 78 plain overlayers' shifts by a mean 4%, and seven of those by 0.05 to 0.5 eV."}], "members": [{"member": "0.8 per nm², or 1/4 for each (1×1) cell of the unreconstructed face (a tetragonal cell, with twice the cubic one's area)", "r²SCAN+rVV10": 0.8, "RPBE": 0.81, "rev-vdW-DF2": 0.74, "HSE06": 0.84}, {"member": "2.5 per nm², or 3/4 for each (1×1) cell of the unreconstructed face (a tetragonal cell, with twice the cubic one's area)", "r²SCAN+rVV10": 1.7, "RPBE": 1.7, "rev-vdW-DF2": 1.55, "HSE06": 1.8}, {"member": "5.0 per nm², or 3/2 for each (1×1) cell of the unreconstructed face (a tetragonal cell, with twice the cubic one's area)", "r²SCAN+rVV10": 0.88, "RPBE": 0.96, "rev-vdW-DF2": 0.79, "HSE06": 0.92}, {"member": "7.4 per nm², or 9/4 for each (1×1) cell of the unreconstructed face (a tetragonal cell, with twice the cubic one's area)", "r²SCAN+rVV10": 1.19, "RPBE": 1.29, "rev-vdW-DF2": 1.1, "HSE06": 1.2}], "agreement": {"margin": 0.03, "all methods": {"on_each_member's_sign": {"agree": 4, "disagree": 0}, "on_each_pair's_order": {"agree": 6, "disagree": 0}}, "RPBE against r²SCAN+rVV10": {"on_each_member's_sign": {"agree": 4, "disagree": 0}, "on_each_pair's_order": {"agree": 6, "disagree": 0}, "mean_difference": 0.0475, "mean_absolute_difference_as_percent_of_the_mean_size": 4.2, "mean_absolute_difference_in_changes_between_members_as_percent_of_their_mean_size": 12.3}, "rev-vdW-DF2 against r²SCAN+rVV10": {"on_each_member's_sign": {"agree": 4, "disagree": 0}, "on_each_pair's_order": {"agree": 6, "disagree": 0}, "mean_difference": -0.0975, "mean_absolute_difference_as_percent_of_the_mean_size": 8.5, "mean_absolute_difference_in_changes_between_members_as_percent_of_their_mean_size": 9.0}, "HSE06 against r²SCAN+rVV10": {"on_each_member's_sign": {"agree": 4, "disagree": 0}, "on_each_pair's_order": {"agree": 6, "disagree": 0}, "mean_difference": 0.0475, "mean_absolute_difference_as_percent_of_the_mean_size": 4.2, "mean_absolute_difference_in_changes_between_members_as_percent_of_their_mean_size": 9.0}}}, {"quantity": "the mean energy of O(surface) + 2 HCl(g) → 2 Cl(surface) + H₂O(g), with the RPA, in eV", "methods_and_checks": ["r²SCAN+rVV10, as for the other mean energy. The RPA is exact exchange and the random-phase approximation's correlation on PBEsol's orbitals, in the DFT code, as single points without spin on the r²SCAN+rVV10 structures, and rSE adds renormalised single excitations. The slabs have one shifted k-point, or 2×2 where that needed a large correction, and 10 Å or more of vacuum, and the response a cutoff of 200 eV, with the DFT code's own corrections for the mesh and that cutoff. A 2×2 mesh moved three such energies by at most 2%, and six with large corrections by 1 to 22% (about 0.02 eV at most). 400 eV moved three on Si(100) by about 1%. These values haven't been checked against measurements."], "members": [{"member": "0.8 per nm², or 1/4 for each (1×1) cell of the unreconstructed face (a tetragonal cell, with twice the cubic one's area)", "note": "rSE may overbind on a metal with an empty d shell: against 13 measured adsorptions on TiO₂ it did so by a mean 29% (0.23 eV), where the plain RPA erred by 8%.", "r²SCAN+rVV10": -2.1, "RPA": -1.97, "RPA+rSE": -1.69}, {"member": "2.5 per nm², or 3/4 for each (1×1) cell of the unreconstructed face (a tetragonal cell, with twice the cubic one's area)", "note": "rSE may overbind on a metal with an empty d shell: against 13 measured adsorptions on TiO₂ it did so by a mean 29% (0.23 eV), where the plain RPA erred by 8%.", "r²SCAN+rVV10": -1.91, "RPA": -1.74, "RPA+rSE": -1.55}, {"member": "5.0 per nm², or 3/2 for each (1×1) cell of the unreconstructed face (a tetragonal cell, with twice the cubic one's area)", "note": "rSE may overbind on a metal with an empty d shell: against 13 measured adsorptions on TiO₂ it did so by a mean 29% (0.23 eV), where the plain RPA erred by 8%.", "r²SCAN+rVV10": -1.55, "RPA": -1.39, "RPA+rSE": -1.28}, {"member": "7.4 per nm², or 9/4 for each (1×1) cell of the unreconstructed face (a tetragonal cell, with twice the cubic one's area)", "note": "rSE may overbind on a metal with an empty d shell: against 13 measured adsorptions on TiO₂ it did so by a mean 29% (0.23 eV), where the plain RPA erred by 8%.", "r²SCAN+rVV10": -1.18, "RPA": -1.06, "RPA+rSE": -0.84}], "agreement": {"margin": 0.03, "all methods": {"on_each_member's_sign": {"agree": 4, "disagree": 0}, "on_each_pair's_order": {"agree": 6, "disagree": 0}}, "RPA against r²SCAN+rVV10": {"on_each_member's_sign": {"agree": 4, "disagree": 0}, "on_each_pair's_order": {"agree": 6, "disagree": 0}, "mean_difference": 0.145, "mean_absolute_difference_as_percent_of_the_mean_size": 8.6, "mean_absolute_difference_in_changes_between_members_as_percent_of_their_mean_size": 5.8}, "RPA+rSE against r²SCAN+rVV10": {"on_each_member's_sign": {"agree": 4, "disagree": 0}, "on_each_pair's_order": {"agree": 6, "disagree": 0}, "mean_difference": 0.345, "mean_absolute_difference_as_percent_of_the_mean_size": 20.5, "mean_absolute_difference_in_changes_between_members_as_percent_of_their_mean_size": 14.1}}}, {"quantity": "the energy to take off SrCl₂(g), in eV", "methods_and_checks": ["r²SCAN+rVV10. Each value is one local removal from the lowest structure that a search found, with ligands from within 5 Å. What stays behind was only relaxed, so a value is an upper bound, and can jump by several eV between members with the atom that was within reach and how well its hole heals. All the methods share those structures, so their agreement doesn't make such a jump a trend in etching. None has been checked against a measurement. RPBE, rev-vdW-DF2 and HSE06 are single points on the r²SCAN+rVV10 structures and lattice, and of those only rev-vdW-DF2 has dispersion. The cell keeps the untreated lattice, so a modified layer can be strained. Energies have no zero-point, thermal or spin–orbit terms, and none is a barrier."], "members": [{"member": "2.5 per nm², or 3/4 for each (1×1) cell of the unreconstructed face (a tetragonal cell, with twice the cubic one's area)", "note": "Bonds cut: 8 Sr–O and 4 Ti–Cl. It had none of its 2 ligands, and took 2 from other atoms.", "r²SCAN+rVV10": 6.68, "RPBE": 3.56, "rev-vdW-DF2": 6.0, "HSE06": 5.27}, {"member": "5.0 per nm², or 3/2 for each (1×1) cell of the unreconstructed face (a tetragonal cell, with twice the cubic one's area)", "note": "Bonds cut: 2 Sr–O, 3 Sr–Cl and 2 Ti–Cl. It had 2 of its 2 ligands already.", "r²SCAN+rVV10": 5.42, "RPBE": 3.12, "rev-vdW-DF2": 4.95, "HSE06": 4.37}, {"member": "7.4 per nm², or 9/4 for each (1×1) cell of the unreconstructed face (a tetragonal cell, with twice the cubic one's area)", "note": "Bonds cut: 5 Sr–Cl, 1 Sr–O and 1 Ti–Cl. It had 2 of its 2 ligands already.", "r²SCAN+rVV10": 3.46, "RPBE": 1.51, "rev-vdW-DF2": 3.08, "HSE06": 2.41}], "agreement": {"margin": 0.03, "all methods": {"on_each_member's_sign": {"agree": 3, "disagree": 0}, "on_each_pair's_order": {"agree": 3, "disagree": 0}}, "RPBE against r²SCAN+rVV10": {"on_each_member's_sign": {"agree": 3, "disagree": 0}, "on_each_pair's_order": {"agree": 3, "disagree": 0}, "mean_difference": -2.46, "mean_absolute_difference_as_percent_of_the_mean_size": 47.4, "mean_absolute_difference_in_changes_between_members_as_percent_of_their_mean_size": 36.3}, "rev-vdW-DF2 against r²SCAN+rVV10": {"on_each_member's_sign": {"agree": 3, "disagree": 0}, "on_each_pair's_order": {"agree": 3, "disagree": 0}, "mean_difference": -0.51, "mean_absolute_difference_as_percent_of_the_mean_size": 9.8, "mean_absolute_difference_in_changes_between_members_as_percent_of_their_mean_size": 9.3}, "HSE06 against r²SCAN+rVV10": {"on_each_member's_sign": {"agree": 3, "disagree": 0}, "on_each_pair's_order": {"agree": 3, "disagree": 0}, "mean_difference": -1.17, "mean_absolute_difference_as_percent_of_the_mean_size": 22.6, "mean_absolute_difference_in_changes_between_members_as_percent_of_their_mean_size": 11.2}}}, {"quantity": "the energy to take off TiCl₄(g), in eV", "methods_and_checks": ["r²SCAN+rVV10. Each value is one local removal from the lowest structure that a search found, with ligands from within 5 Å. What stays behind was only relaxed, so a value is an upper bound, and can jump by several eV between members with the atom that was within reach and how well its hole heals. All the methods share those structures, so their agreement doesn't make such a jump a trend in etching. None has been checked against a measurement. RPBE, rev-vdW-DF2 and HSE06 are single points on the r²SCAN+rVV10 structures and lattice, and of those only rev-vdW-DF2 has dispersion. The cell keeps the untreated lattice, so a modified layer can be strained. Energies have no zero-point, thermal or spin–orbit terms, and none is a barrier."], "members": [{"member": "2.5 per nm², or 3/4 for each (1×1) cell of the unreconstructed face (a tetragonal cell, with twice the cubic one's area)", "note": "Bonds cut: 4 Ti–O and 5 Ti–Cl. It had 1 of its 4 ligands, and took 3 from other atoms.", "r²SCAN+rVV10": 5.48, "RPBE": 2.42, "rev-vdW-DF2": 4.79, "HSE06": 4.07}, {"member": "5.0 per nm², or 3/2 for each (1×1) cell of the unreconstructed face (a tetragonal cell, with twice the cubic one's area)", "note": "Bonds cut: 5 Ti–O, 2 Sr–Cl and 6 Ti–Cl. It had 1 of its 4 ligands, and took 3 from other atoms.", "r²SCAN+rVV10": 3.4, "RPBE": 0.21, "rev-vdW-DF2": 2.81, "HSE06": 1.87}, {"member": "7.4 per nm², or 9/4 for each (1×1) cell of the unreconstructed face (a tetragonal cell, with twice the cubic one's area)", "note": "Bonds cut: 1 Ti–O, 2 Sr–Cl and 1 Ti–Cl. It had 3 of its 4 ligands, and took 1 from other atoms.", "r²SCAN+rVV10": 1.87, "RPBE": 0.25, "rev-vdW-DF2": 1.58, "HSE06": 0.98}], "agreement": {"margin": 0.03, "all methods": {"on_each_member's_sign": {"agree": 3, "disagree": 0}, "on_each_pair's_order": {"agree": 2, "disagree": 1}}, "RPBE against r²SCAN+rVV10": {"on_each_member's_sign": {"agree": 3, "disagree": 0}, "on_each_pair's_order": {"agree": 2, "disagree": 1}, "mean_difference": -2.62, "mean_absolute_difference_as_percent_of_the_mean_size": 73.2, "mean_absolute_difference_in_changes_between_members_as_percent_of_their_mean_size": 43.5}, "rev-vdW-DF2 against r²SCAN+rVV10": {"on_each_member's_sign": {"agree": 3, "disagree": 0}, "on_each_pair's_order": {"agree": 3, "disagree": 0}, "mean_difference": -0.523, "mean_absolute_difference_as_percent_of_the_mean_size": 14.6, "mean_absolute_difference_in_changes_between_members_as_percent_of_their_mean_size": 11.1}, "HSE06 against r²SCAN+rVV10": {"on_each_member's_sign": {"agree": 3, "disagree": 0}, "on_each_pair's_order": {"agree": 3, "disagree": 0}, "mean_difference": -1.28, "mean_absolute_difference_as_percent_of_the_mean_size": 35.6, "mean_absolute_difference_in_changes_between_members_as_percent_of_their_mean_size": 17.7}}}]}